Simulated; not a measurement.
{"subject": "A step of wet etching: the Ta–O bond of TaO(OH)₂–OTaO(OH)₂, attacked in water by H₃PO₄, with 4 further water molecules", "context": "The cluster is a free molecule that stands for one site of Ta₂O₅, with no lattice to hold it. A metal starts with at most four neighbours here, fewer than it has in many solids, and so may react far more easily than its film. Its levels include its uptake of water, which is taken to be fast, so they aren't like for like with a nonmetal's. It can take up only the case's own few waters, which it shares with any second metal, so it may still have too few. The etchant is met in hot phosphoric acid. Clusters and etchants are crossed systematically, so this needn't be a workable etch, and one step's rate isn't a film's etch rate.", "cluster_smiles": "[O]=[Ta]([OH])([OH])[O:2][Ta:1](=[O])([OH])[OH]", "etchant_smiles": "[OH:3]P(O)(O)=O", "numbered_atoms": "1 is the centre, 2 leaves it, and 3 or an atom like it attacks. Protons on N, O, S and halogens are free to move, so the names are of the starting forms.", "total_charge": 0, "method": {"search": "A learned potential (OrbMol-v2), with a correction for the solvent that we fitted to DFT, searched at random for the complexes, intermediates and saddles, with protons passing directly or by way of the other molecules. It kept only paths on which the named etchant breaks the named bond, though a water may bind the centre too, and which leave the cluster's other bonds whole. So an attack by another of the molecules, on another bond or on a capping group may be faster. It also left out structures with a further bridge to a metal, which can be much lower. Most of that search ran on a quicker network that we taught to copy the potential, which then refined the lowest. A second search tried more of the waters on each metal, and other ways of sharing them and their protons, at the minima and saddles of the likelier paths, and a third did so again at those that then seemed to decide the barrier. DFT converged those that seemed clearly lower, and ωB97M-V chose among them. B3LYP-D4 binds each of a metal's ligands about 10 kJ/mol more weakly than ωB97M-V. That, and its liking for H₃O⁺, were then allowed for in choosing those forms, the paths and the side wells. All structures are closed shells, so no path by way of radicals, or of the solid's own electrons and holes, was searched.", "structures_and_vibrations": "B3LYP-D4 in PySCF, in a C-PCM continuum of water with SMD's radii (but at least 2 Å for metals), then converged the lowest candidates, followed each saddle downhill to both its ends by relaxations in short steps, and gave the vibrations, by differences of its forces. Its basis is def2-SVP on H to F, and def2-TZVP on heavier atoms without the main groups' f functions, with diffuse functions on N, chalcogens and halogens. Every structure, vibration and energy here is from DFT or beyond. ", "energies": "Final energies are single points by PySCF, in the def2-TZVPD basis with density fitting, in SMD's continuum of water at 25 °C, with SMD18's radii for Br and I and at least 2 Å for each metal. Elements past Kr have def2's scalar-relativistic core potentials, and there is no other relativity, no spin–orbit coupling and no counterpoise correction. The second continuum is C-PCM, with 1.2 times the van der Waals radii (1.32 Å for H, and at least 2.4 Å for metals) and no surface tensions. The values in a vacuum are on the same structures. There most ions with two or more negative charges don't bind their last electrons, which only the basis holds in. CCSD(T) is a composite estimate of its basis limit in a vacuum, with ωB97M-V's solvation energy added: Hartree–Fock in quadruple zeta, MP2's correlation extrapolated from triple and quadruple zeta (both by PySCF), and Psi4's DLPNO-CCSD(T) less its local MP2 in triple zeta, with its normal cut-offs, but for a tight one on pairs and looser ones on triples. The bases are jun-cc-pV(n+d)Z for H, B to F and Al to Cl, cc-pwCVnZ for the d block, and aug-cc-pwCVnZ less its highest diffuse shell for the heavier p block, with core potentials from Cu on. The d block's outer cores and the heavier p block's d shells are correlated, and other cores are frozen. On 14 small reactions of ours, the local approximation was 0.014 eV (0.6% of their mean size) from canonical CCSD(T) on average, and at most 0.04 eV (3%), and bound every complex a little too weakly.", "charges_and_bond_orders": "Charges, Wiberg's bond orders (both in intrinsic atomic orbitals) and frontier levels are ωB97M-V's in SMD. Atoms are numbered by their lines in that point's own structure, and angles are in degrees.", "free_energies": "A free energy adds to each method's energy the zero-point and thermal terms of a rigid rotor and harmonic oscillator, with Grimme's free-rotor entropy for soft modes, at 1 mol/L. Each state is the lowest arrangement that was found for it, with no symmetry number or entropy of conformers, so values are for one bond. Changes of conformer and of hydrogen bonds, the moves of protons away from an intermediate's centre or within the reactants' and products' complexes, and a metal's uptake of water are all taken to be fast.", "barriers_and_rates": "The barrier is the largest rise in free energy along the path, from the separate reactants, their complex, or any intermediate that is reached before that rise's top. B3LYP-D4, with estimated thermal terms, judges which minima off the path are so reached. But where such a minimum seemed deep enough to raise the barrier, and its way in lay within about 30 kJ/mol of that top, ωB97M-V at 25 °C settles it for all methods. Every method's barrier is along the path that is lowest by ωB97M-V, which needn't be its own lowest. Rates are Eyring's, with no tunnelling or recrossing. The continuum is that of pure water at 25 °C at every temperature, which is a rough stand-in for a hot or concentrated bath, and its own entropy is counted in the energy. Bringing molecules together costs a gas's entropy here, so a barrier from the separate reactants probably grows too fast with temperature, by roughly 15 kJ/mol in 100 K, and these rates give no reliable activation energy."}, "known_errors": "These calculations missed their check against measurements, in every method. On 31 measured rates of molecules in water, ωB97M-V's barriers are 13 kJ/mol (17%) off on average, which is over a hundredfold in rate. It orders 49 of 53 clearly different pairs of molecules' rates rightly, but its differences are about as far off as the measured ones are large. Against 19 etch rates of Si, Ge and their compounds, each taken as one site's barrier, it's 27 kJ/mol (30%) off, and orders only 16 of 21 clear pairs rightly, so it doesn't predict selectivities. Its 22 activation energies are 30 kJ/mol (51%) too low on average. No molecule tested an oxidation, fluoride's attack on Si, or any bond of Si or Ge but Si–O, and nothing tested HfO₂, ZrO₂, a low-k film or any III–V compound but AlN. For metals, ωB97M-V's barriers are 15 kJ/mol (29%) too low on average for eight exchanges on dissolved Al and Ga. Against nine etch rates of metals' oxides they are 44 (54%) too low, and order only 8 of 14 clear pairs rightly. In our own tests, three new searches in place of the one, with an earlier and less thorough way of following them up, moved 102 barriers by 4 kJ/mol (6%) on average, 13 of them by over 10, and by at most 26. Converging and vibrating the structures again in a triple-zeta basis on every atom moved 21 smaller cases' barriers by 1.2 kJ/mol (1.4%) on average, and by at most 4. The forces leave out the grid's response. Adding it, on a finer grid, moved 34 structures' free energies by 0.3 kJ/mol on average (0.4% of a typical barrier), and by at most 3.", "separate_reactants": {"about": "The zero of every level is the cluster alone at 1 mol/L, and the etchant together with its waters at 1 mol/L, each in the continuum. Its metal has taken up no more water there, so the other levels include any that it then binds.", "cluster": {"centre": "Ta6", "centre's_charge": 2.02, "centre's_neighbours": [{"atoms": "Ta6–O5", "group": "O(Ta), which leaves", "length_ang": 1.925, "bond_order": 0.86, "charge": -0.82, "hydrogen_bonds_accepted": 0}, {"atoms": "Ta6–O7", "group": "O", "length_ang": 1.758, "bond_order": 1.72, "charge": -0.82, "hydrogen_bonds_accepted": 0, "angle_from_the_leaving_atom": 108}, {"atoms": "Ta6–O8", "group": "OH", "length_ang": 1.923, "bond_order": 0.92, "charge": -0.82, "hydrogen_bonds_accepted": 0, "angle_from_the_leaving_atom": 110}, {"atoms": "Ta6–O9", "group": "OH", "length_ang": 1.923, "bond_order": 0.91, "charge": -0.82, "hydrogen_bonds_accepted": 0, "angle_from_the_leaving_atom": 110}], "highest_filled_eV": -11.182, "lowest_empty_eV": 0.544}, "etchant_with_its_waters": {"molecules": "H₃PO₄ + 4 H₂O", "highest_filled_eV": -11.133}}, "mechanism": "binding first: the metal takes a new group, beside its waters or in place of one, and the bond breaks afterwards", "lowest_path_found": [{"point": "the reactants' complex", "molecules": "Ta₂H₁₃O₁₁⁺ + H₂PO₄⁻", "free_energy_at_25_C_kJ_per_mol": {"ωB97M-V": -113.2, "PBE0-D3(BJ)": -92.1, "r²SCAN-D4": -112.6, "LC-ωPBE-D3(BJ)": -120.2, "ωB97M-V in C-PCM": -161.5}, "energy_without_thermal_terms_by_ωB97M-V_kJ_per_mol": -183.3, "centre": "Ta6", "centre's_charge": 2.0, "centre's_neighbours": [{"atoms": "Ta6–O5", "group": "O(Ta), which leaves", "length_ang": 1.931, "bond_order": 0.87, "charge": -0.8, "hydrogen_bonds_accepted": 0}, {"atoms": "Ta6–O7", "group": "OH", "length_ang": 2.022, "bond_order": 0.67, "charge": -0.82, "hydrogen_bonds_accepted": 1, "angle_from_the_leaving_atom": 85}, {"atoms": "Ta6–O8", "group": "OH", "length_ang": 2.005, "bond_order": 0.7, "charge": -0.81, "hydrogen_bonds_accepted": 1, "angle_from_the_leaving_atom": 91}, {"atoms": "Ta6–O9", "group": "OH", "length_ang": 1.93, "bond_order": 0.93, "charge": -0.8, "hydrogen_bonds_accepted": 0, "angle_from_the_leaving_atom": 170}, {"atoms": "Ta6–O17", "group": "OH", "length_ang": 1.931, "bond_order": 0.92, "charge": -0.8, "hydrogen_bonds_accepted": 0, "angle_from_the_leaving_atom": 95}, {"atoms": "Ta6–O18", "group": "OH₂", "length_ang": 2.264, "bond_order": 0.31, "charge": -0.72, "hydrogen_bonds_accepted": 0, "angle_from_the_leaving_atom": 85}]}, {"point": "saddle 1", "what": "Between the two ends of its descents, Ta6–O14 forms.", "unstable_mode_per_cm": "82i", "that_mode_mostly_changes": ["Ta6–O14"], "free_energy_at_25_C_kJ_per_mol": {"ωB97M-V": -74.4, "PBE0-D3(BJ)": -56.1, "r²SCAN-D4": -75.2, "LC-ωPBE-D3(BJ)": -78.0, "ωB97M-V in C-PCM": -111.6}, "energy_without_thermal_terms_by_ωB97M-V_kJ_per_mol": -154.5, "centre": "Ta6", "centre's_charge": 2.06, "centre's_neighbours": [{"atoms": "Ta6–O5", "group": "O(Ta), which leaves", "length_ang": 1.91, "bond_order": 0.91, "charge": -0.79, "hydrogen_bonds_accepted": 0}, {"atoms": "Ta6–O7", "group": "OH", "length_ang": 2.014, "bond_order": 0.7, "charge": -0.82, "hydrogen_bonds_accepted": 1, "angle_from_the_leaving_atom": 90}, {"atoms": "Ta6–O8", "group": "OH", "length_ang": 1.911, "bond_order": 0.98, "charge": -0.77, "hydrogen_bonds_accepted": 0, "angle_from_the_leaving_atom": 114}, {"atoms": "Ta6–O9", "group": "OH", "length_ang": 1.919, "bond_order": 0.95, "charge": -0.8, "hydrogen_bonds_accepted": 0, "angle_from_the_leaving_atom": 135}, {"atoms": "Ta6–O14", "group": "O(P)", "length_ang": 3.034, "bond_order": 0.06, "charge": -1.03, "hydrogen_bonds_accepted": 2, "angle_from_the_leaving_atom": 75}, {"atoms": "Ta6–O15", "group": "OH", "length_ang": 2.002, "bond_order": 0.72, "charge": -0.82, "hydrogen_bonds_accepted": 1, "angle_from_the_leaving_atom": 84}]}, {"point": "intermediate 1", "what": "an intermediate with the bond whole, and a new group other than water on the metal", "molecules": "Ta₂H₁₃PO₁₄ + H₂O", "free_energy_at_25_C_kJ_per_mol": {"ωB97M-V": -128.2, "PBE0-D3(BJ)": -104.6, "r²SCAN-D4": -123.3, "LC-ωPBE-D3(BJ)": -132.4, "ωB97M-V in C-PCM": -171.0}, "energy_without_thermal_terms_by_ωB97M-V_kJ_per_mol": -202.7, "centre": "Ta6", "centre's_charge": 1.98, "centre's_neighbours": [{"atoms": "Ta6–O5", "group": "O(Ta), which leaves", "length_ang": 1.868, "bond_order": 1.1, "charge": -0.77, "hydrogen_bonds_accepted": 0}, {"atoms": "Ta6–O7", "group": "OH", "length_ang": 1.926, "bond_order": 0.95, "charge": -0.78, "hydrogen_bonds_accepted": 0, "angle_from_the_leaving_atom": 100}, {"atoms": "Ta6–O8", "group": "OH", "length_ang": 2.064, "bond_order": 0.57, "charge": -0.81, "hydrogen_bonds_accepted": 2, "angle_from_the_leaving_atom": 93}, {"atoms": "Ta6–O9", "group": "OH", "length_ang": 1.942, "bond_order": 0.88, "charge": -0.81, "hydrogen_bonds_accepted": 0, "angle_from_the_leaving_atom": 100}, {"atoms": "Ta6–O12", "group": "O(P)", "length_ang": 2.042, "bond_order": 0.58, "charge": -0.95, "hydrogen_bonds_accepted": 0, "angle_from_the_leaving_atom": 92}, {"atoms": "Ta6–O17", "group": "OH₂", "length_ang": 2.26, "bond_order": 0.31, "charge": -0.73, "hydrogen_bonds_accepted": 0, "angle_from_the_leaving_atom": 173}]}, {"point": "saddle 2", "what": "Between the two ends of its descents, Ta6–O14 forms.", "unstable_mode_per_cm": "69i", "that_mode_mostly_changes": ["Ta6–O14"], "free_energy_at_25_C_kJ_per_mol": {"ωB97M-V": -93.0, "PBE0-D3(BJ)": -73.7, "r²SCAN-D4": -90.2, "LC-ωPBE-D3(BJ)": -95.4, "ωB97M-V in C-PCM": -118.2}, "energy_without_thermal_terms_by_ωB97M-V_kJ_per_mol": -178.8, "centre": "Ta6", "centre's_charge": 1.93, "centre's_neighbours": [{"atoms": "Ta6–O5", "group": "O(Ta), which leaves", "length_ang": 1.929, "bond_order": 0.86, "charge": -0.79, "hydrogen_bonds_accepted": 0}, {"atoms": "Ta6–O7", "group": "O", "length_ang": 1.753, "bond_order": 1.77, "charge": -0.76, "hydrogen_bonds_accepted": 0, "angle_from_the_leaving_atom": 104}, {"atoms": "Ta6–O8", "group": "OH", "length_ang": 2.006, "bond_order": 0.69, "charge": -0.82, "hydrogen_bonds_accepted": 2, "angle_from_the_leaving_atom": 90}, {"atoms": "Ta6–O9", "group": "OH₂", "length_ang": 2.189, "bond_order": 0.37, "charge": -0.71, "hydrogen_bonds_accepted": 0, "angle_from_the_leaving_atom": 157}, {"atoms": "Ta6–O10", "group": "O(P)", "length_ang": 2.027, "bond_order": 0.64, "charge": -0.94, "hydrogen_bonds_accepted": 0, "angle_from_the_leaving_atom": 92}, {"atoms": "Ta6–O14", "group": "O(P)", "length_ang": 2.843, "bond_order": 0.08, "charge": -1.05, "hydrogen_bonds_accepted": 1, "angle_from_the_leaving_atom": 82}]}, {"point": "intermediate 2", "what": "an intermediate with the bond whole, and a new group other than water on the metal", "molecules": "Ta₂H₁₁PO₁₃ + 2 H₂O", "free_energy_at_25_C_kJ_per_mol": {"ωB97M-V": -118.6, "PBE0-D3(BJ)": -92.1, "r²SCAN-D4": -111.3, "LC-ωPBE-D3(BJ)": -121.0, "ωB97M-V in C-PCM": -163.7}, "energy_without_thermal_terms_by_ωB97M-V_kJ_per_mol": -201.6, "centre": "Ta6", "centre's_charge": 1.98, "centre's_neighbours": [{"atoms": "Ta6–O5", "group": "O(Ta), which leaves", "length_ang": 1.965, "bond_order": 0.72, "charge": -0.78, "hydrogen_bonds_accepted": 0}, {"atoms": "Ta6–O7", "group": "OH", "length_ang": 1.913, "bond_order": 0.98, "charge": -0.79, "hydrogen_bonds_accepted": 0, "angle_from_the_leaving_atom": 90}, {"atoms": "Ta6–O8", "group": "OH", "length_ang": 1.984, "bond_order": 0.77, "charge": -0.8, "hydrogen_bonds_accepted": 1, "angle_from_the_leaving_atom": 83}, {"atoms": "Ta6–O9", "group": "OH", "length_ang": 1.901, "bond_order": 1.0, "charge": -0.76, "hydrogen_bonds_accepted": 0, "angle_from_the_leaving_atom": 172}, {"atoms": "Ta6–O10", "group": "O(P)", "length_ang": 2.122, "bond_order": 0.5, "charge": -0.96, "hydrogen_bonds_accepted": 1, "angle_from_the_leaving_atom": 87}, {"atoms": "Ta6–O14", "group": "O(P)", "length_ang": 2.199, "bond_order": 0.4, "charge": -0.99, "hydrogen_bonds_accepted": 1, "angle_from_the_leaving_atom": 82}]}, {"point": "saddle 3", "what": "Between the two ends of its descents, H24 moves from O18 to O5.", "unstable_mode_per_cm": "770i", "that_mode_mostly_changes": ["O5–H24", "O18–H24"], "free_energy_at_25_C_kJ_per_mol": {"ωB97M-V": -84.3, "PBE0-D3(BJ)": -65.9, "r²SCAN-D4": -87.0, "LC-ωPBE-D3(BJ)": -91.4, "ωB97M-V in C-PCM": -109.3}, "energy_without_thermal_terms_by_ωB97M-V_kJ_per_mol": -159.9, "centre": "Ta6", "centre's_charge": 2.01, "centre's_neighbours": [{"atoms": "Ta6–O5", "group": "O(Ta), which leaves", "length_ang": 2.029, "bond_order": 0.63, "charge": -0.84, "hydrogen_bonds_accepted": 1}, {"atoms": "Ta6–O7", "group": "OH", "length_ang": 1.9, "bond_order": 1.01, "charge": -0.75, "hydrogen_bonds_accepted": 0, "angle_from_the_leaving_atom": 95}, {"atoms": "Ta6–O8", "group": "OH", "length_ang": 1.978, "bond_order": 0.78, "charge": -0.78, "hydrogen_bonds_accepted": 1, "angle_from_the_leaving_atom": 82}, {"atoms": "Ta6–O9", "group": "OH", "length_ang": 1.934, "bond_order": 0.93, "charge": -0.79, "hydrogen_bonds_accepted": 0, "angle_from_the_leaving_atom": 169}, {"atoms": "Ta6–O10", "group": "O(P)", "length_ang": 2.144, "bond_order": 0.48, "charge": -0.99, "hydrogen_bonds_accepted": 0, "angle_from_the_leaving_atom": 86}, {"atoms": "Ta6–O14", "group": "O(P)", "length_ang": 2.11, "bond_order": 0.51, "charge": -0.95, "hydrogen_bonds_accepted": 1, "angle_from_the_leaving_atom": 86}], "other_changing_bonds": [{"atoms": "O5–H24", "length_ang": 1.244, "bond_order": 0.37}, {"atoms": "O18–H24", "length_ang": 1.184, "bond_order": 0.44}]}, {"point": "intermediate 3", "what": "an intermediate with the bond whole, and a new group other than water on the metal", "molecules": "Ta₂H₁₁PO₁₃ + 2 H₂O", "free_energy_at_25_C_kJ_per_mol": {"ωB97M-V": -110.1, "PBE0-D3(BJ)": -82.0, "r²SCAN-D4": -101.1, "LC-ωPBE-D3(BJ)": -112.7, "ωB97M-V in C-PCM": -154.2}, "energy_without_thermal_terms_by_ωB97M-V_kJ_per_mol": -187.2, "centre": "Ta6", "centre's_charge": 2.0, "centre's_neighbours": [{"atoms": "Ta6–O5", "group": "OH(Ta), which leaves", "length_ang": 2.128, "bond_order": 0.46, "charge": -0.81, "hydrogen_bonds_accepted": 0}, {"atoms": "Ta6–O7", "group": "OH", "length_ang": 1.921, "bond_order": 0.94, "charge": -0.79, "hydrogen_bonds_accepted": 0, "angle_from_the_leaving_atom": 89}, {"atoms": "Ta6–O8", "group": "OH", "length_ang": 1.896, "bond_order": 1.04, "charge": -0.76, "hydrogen_bonds_accepted": 0, "angle_from_the_leaving_atom": 173}, {"atoms": "Ta6–O9", "group": "OH", "length_ang": 1.91, "bond_order": 0.98, "charge": -0.78, "hydrogen_bonds_accepted": 0, "angle_from_the_leaving_atom": 84}, {"atoms": "Ta6–O10", "group": "O(P)", "length_ang": 2.154, "bond_order": 0.45, "charge": -0.97, "hydrogen_bonds_accepted": 1, "angle_from_the_leaving_atom": 83}, {"atoms": "Ta6–O14", "group": "O(P)", "length_ang": 2.131, "bond_order": 0.49, "charge": -0.99, "hydrogen_bonds_accepted": 0, "angle_from_the_leaving_atom": 81}], "imaginary_modes_counted_as_real_per_cm": ["32i"]}, {"point": "saddle 4", "what": "Between the two ends of its descents, Ta6–O5 breaks.", "unstable_mode_per_cm": "54i", "that_mode_mostly_changes": ["O5–Ta6"], "free_energy_at_25_C_kJ_per_mol": {"ωB97M-V": -65.1, "PBE0-D3(BJ)": -48.5, "r²SCAN-D4": -61.3, "LC-ωPBE-D3(BJ)": -69.2, "ωB97M-V in C-PCM": -94.7}, "energy_without_thermal_terms_by_ωB97M-V_kJ_per_mol": -143.0, "centre": "Ta6", "centre's_charge": 1.94, "centre's_neighbours": [{"atoms": "Ta6–O5", "group": "OH(Ta), which leaves", "length_ang": 3.139, "bond_order": 0.05, "charge": -0.81, "hydrogen_bonds_accepted": 1}, {"atoms": "Ta6–O7", "group": "O", "length_ang": 1.746, "bond_order": 1.81, "charge": -0.74, "hydrogen_bonds_accepted": 0, "angle_from_the_leaving_atom": 173}, {"atoms": "Ta6–O8", "group": "OH", "length_ang": 1.967, "bond_order": 0.78, "charge": -0.79, "hydrogen_bonds_accepted": 1, "angle_from_the_leaving_atom": 75}, {"atoms": "Ta6–O9", "group": "OH", "length_ang": 1.955, "bond_order": 0.83, "charge": -0.8, "hydrogen_bonds_accepted": 1, "angle_from_the_leaving_atom": 81}, {"atoms": "Ta6–O10", "group": "O(P)", "length_ang": 2.106, "bond_order": 0.52, "charge": -0.99, "hydrogen_bonds_accepted": 0, "angle_from_the_leaving_atom": 75}, {"atoms": "Ta6–O14", "group": "O(P)", "length_ang": 2.147, "bond_order": 0.46, "charge": -0.97, "hydrogen_bonds_accepted": 1, "angle_from_the_leaving_atom": 67}]}, {"point": "the products' complex", "molecules": "TaH₇PO₉⁻ + TaH₈O₆⁺", "free_energy_at_25_C_kJ_per_mol": {"ωB97M-V": -94.9, "PBE0-D3(BJ)": -68.8, "r²SCAN-D4": -91.0, "LC-ωPBE-D3(BJ)": -100.2, "ωB97M-V in C-PCM": -137.7}, "energy_without_thermal_terms_by_ωB97M-V_kJ_per_mol": -168.5, "centre": "Ta6", "centre's_charge": 2.01, "centre's_neighbours": [{"atoms": "Ta6–O5", "group": "OH₂(Ta), which leaves", "length_ang": 4.721, "bond_order": 0, "charge": -0.72, "hydrogen_bonds_accepted": 0}, {"atoms": "Ta6–O7", "group": "OH", "length_ang": 1.953, "bond_order": 0.87, "charge": -0.82, "hydrogen_bonds_accepted": 0}, {"atoms": "Ta6–O8", "group": "OH", "length_ang": 1.95, "bond_order": 0.85, "charge": -0.78, "hydrogen_bonds_accepted": 1}, {"atoms": "Ta6–O9", "group": "OH", "length_ang": 1.914, "bond_order": 0.97, "charge": -0.77, "hydrogen_bonds_accepted": 0}, {"atoms": "Ta6–O10", "group": "O(P)", "length_ang": 1.998, "bond_order": 0.68, "charge": -0.93, "hydrogen_bonds_accepted": 0}, {"atoms": "Ta6–O15", "group": "OH₂", "length_ang": 2.252, "bond_order": 0.33, "charge": -0.72, "hydrogen_bonds_accepted": 0}, {"atoms": "Ta6–O18", "group": "OH", "length_ang": 2.009, "bond_order": 0.69, "charge": -0.82, "hydrogen_bonds_accepted": 1}]}], "barrier": {"at_25_C_kJ_per_mol": {"ωB97M-V": 63.1, "PBE0-D3(BJ)": 56.1, "r²SCAN-D4": 61.9, "LC-ωPBE-D3(BJ)": 63.2, "ωB97M-V in C-PCM": 76.4}, "range_over_the_methods_kJ_per_mol": 20.3, "that_range_as_percent_of_ωB97M-V's_barrier": 32, "by_ωB97M-V_it_runs": "from intermediate 1 to saddle 4", "its_parts_by_ωB97M-V_kJ_per_mol": {"energy_in_a_vacuum": 68.3, "the_continuum": -8.6, "zero_point_energy": 0.9, "thermal_enthalpy": -3.0, "minus_T_times_entropy": 5.5}, "the_same_rise_by_the_structures'_B3LYP-D4_kJ_per_mol": 62.4}, "rates": [{"celsius": 25, "barrier_by_ωB97M-V_kJ_per_mol": 63.1, "log10_of_the_rate_per_second_with_1_mol_per_L_of_etchant": {"ωB97M-V": 1.7, "PBE0-D3(BJ)": 3.0, "r²SCAN-D4": 1.9, "LC-ωPBE-D3(BJ)": 1.7, "ωB97M-V in C-PCM": -0.6}}, {"celsius": 80, "barrier_by_ωB97M-V_kJ_per_mol": 64.2, "log10_of_the_rate_per_second_with_1_mol_per_L_of_etchant": {"ωB97M-V": 3.4, "PBE0-D3(BJ)": 4.4, "r²SCAN-D4": 3.5, "LC-ωPBE-D3(BJ)": 3.4, "ωB97M-V in C-PCM": 1.4}}, {"celsius": 160, "barrier_by_ωB97M-V_kJ_per_mol": 66.0, "log10_of_the_rate_per_second_with_1_mol_per_L_of_etchant": {"ωB97M-V": 5.0, "PBE0-D3(BJ)": 5.8, "r²SCAN-D4": 5.1, "LC-ωPBE-D3(BJ)": 5.0, "ωB97M-V in C-PCM": 3.4}}], "another_path": {"mechanism": "binding first: the metal takes a new group, beside its waters or in place of one, and the bond breaks afterwards", "points": ["the reactants' complex", "saddle 1", "intermediate 1", {"point": "saddle 5", "what": "Between the two ends of its descents, H33 moves from O14 to O5.", "unstable_mode_per_cm": "925i", "that_mode_mostly_changes": ["O5–H33", "O14–H33"], "free_energy_at_25_C_kJ_per_mol": {"ωB97M-V": -94.2, "PBE0-D3(BJ)": -74.7, "r²SCAN-D4": -97.4, "LC-ωPBE-D3(BJ)": -100.3, "ωB97M-V in C-PCM": -126.7}, "energy_without_thermal_terms_by_ωB97M-V_kJ_per_mol": -166.1, "centre": "Ta6", "centre's_charge": 1.93, "centre's_neighbours": [{"atoms": "Ta6–O5", "group": "OH(Ta), which leaves", "length_ang": 2.116, "bond_order": 0.49, "charge": -0.83, "hydrogen_bonds_accepted": 0}, {"atoms": "Ta6–O7", "group": "OH₂", "length_ang": 2.397, "bond_order": 0.22, "charge": -0.73, "hydrogen_bonds_accepted": 0, "angle_from_the_leaving_atom": 82}, {"atoms": "Ta6–O8", "group": "O", "length_ang": 1.785, "bond_order": 1.58, "charge": -0.78, "hydrogen_bonds_accepted": 1, "angle_from_the_leaving_atom": 94}, {"atoms": "Ta6–O9", "group": "OH", "length_ang": 1.952, "bond_order": 0.87, "charge": -0.82, "hydrogen_bonds_accepted": 0, "angle_from_the_leaving_atom": 164}, {"atoms": "Ta6–O10", "group": "O(P)", "length_ang": 2.054, "bond_order": 0.58, "charge": -0.96, "hydrogen_bonds_accepted": 0, "angle_from_the_leaving_atom": 82}, {"atoms": "Ta6–O18", "group": "OH", "length_ang": 1.998, "bond_order": 0.71, "charge": -0.81, "hydrogen_bonds_accepted": 1, "angle_from_the_leaving_atom": 88}], "other_changing_bonds": [{"atoms": "O5–H33", "length_ang": 1.211, "bond_order": 0.41}, {"atoms": "O14–H33", "length_ang": 1.217, "bond_order": 0.41}]}, {"point": "intermediate 4", "what": "an intermediate with the bond whole, and a new group other than water on the metal", "molecules": "Ta₂H₁₃PO₁₄ + H₂O", "free_energy_at_25_C_kJ_per_mol": {"ωB97M-V": -115.8, "PBE0-D3(BJ)": -87.7, "r²SCAN-D4": -111.1, "LC-ωPBE-D3(BJ)": -121.8, "ωB97M-V in C-PCM": -153.0}, "energy_without_thermal_terms_by_ωB97M-V_kJ_per_mol": -193.0, "centre": "Ta6", "centre's_charge": 2.01, "centre's_neighbours": [{"atoms": "Ta6–O5", "group": "OH(Ta), which leaves", "length_ang": 2.12, "bond_order": 0.47, "charge": -0.81, "hydrogen_bonds_accepted": 0}, {"atoms": "Ta6–O7", "group": "OH", "length_ang": 1.901, "bond_order": 1.02, "charge": -0.75, "hydrogen_bonds_accepted": 0, "angle_from_the_leaving_atom": 172}, {"atoms": "Ta6–O8", "group": "OH", "length_ang": 1.943, "bond_order": 0.89, "charge": -0.81, "hydrogen_bonds_accepted": 0, "angle_from_the_leaving_atom": 84}, {"atoms": "Ta6–O9", "group": "OH", "length_ang": 1.909, "bond_order": 0.98, "charge": -0.77, "hydrogen_bonds_accepted": 0, "angle_from_the_leaving_atom": 88}, {"atoms": "Ta6–O10", "group": "O(P)", "length_ang": 1.999, "bond_order": 0.68, "charge": -0.93, "hydrogen_bonds_accepted": 0, "angle_from_the_leaving_atom": 87}, {"atoms": "Ta6–O15", "group": "OH₂", "length_ang": 2.225, "bond_order": 0.35, "charge": -0.7, "hydrogen_bonds_accepted": 0, "angle_from_the_leaving_atom": 81}]}, {"point": "saddle 6", "what": "Between the two ends of its descents, H31 moves from O18 to O5.", "unstable_mode_per_cm": "608i", "that_mode_mostly_changes": ["O5–H31", "O18–H31"], "free_energy_at_25_C_kJ_per_mol": {"ωB97M-V": -67.9, "PBE0-D3(BJ)": -49.6, "r²SCAN-D4": -76.2, "LC-ωPBE-D3(BJ)": -76.9, "ωB97M-V in C-PCM": -97.0}, "energy_without_thermal_terms_by_ωB97M-V_kJ_per_mol": -144.7, "centre": "Ta6", "centre's_charge": 2.01, "centre's_neighbours": [{"atoms": "Ta6–O5", "group": "OH(Ta), which leaves", "length_ang": 2.259, "bond_order": 0.32, "charge": -0.74, "hydrogen_bonds_accepted": 1}, {"atoms": "Ta6–O7", "group": "OH", "length_ang": 1.916, "bond_order": 0.96, "charge": -0.77, "hydrogen_bonds_accepted": 0, "angle_from_the_leaving_atom": 84}, {"atoms": "Ta6–O8", "group": "OH", "length_ang": 1.918, "bond_order": 0.96, "charge": -0.77, "hydrogen_bonds_accepted": 0, "angle_from_the_leaving_atom": 86}, {"atoms": "Ta6–O9", "group": "OH", "length_ang": 1.912, "bond_order": 0.99, "charge": -0.76, "hydrogen_bonds_accepted": 0, "angle_from_the_leaving_atom": 177}, {"atoms": "Ta6–O10", "group": "O(P)", "length_ang": 1.981, "bond_order": 0.72, "charge": -0.91, "hydrogen_bonds_accepted": 0, "angle_from_the_leaving_atom": 84}, {"atoms": "Ta6–O15", "group": "OH₂", "length_ang": 2.148, "bond_order": 0.44, "charge": -0.72, "hydrogen_bonds_accepted": 0, "angle_from_the_leaving_atom": 82}], "other_changing_bonds": [{"atoms": "O5–H31", "length_ang": 1.213, "bond_order": 0.41}, {"atoms": "O18–H31", "length_ang": 1.211, "bond_order": 0.42}]}, {"point": "intermediate 5", "what": "an intermediate with the bond whole, and a new group other than water on the metal", "molecules": "Ta₂H₁₃PO₁₄ + H₂O", "free_energy_at_25_C_kJ_per_mol": {"ωB97M-V": -71.3, "PBE0-D3(BJ)": -50.9, "r²SCAN-D4": -73.3, "LC-ωPBE-D3(BJ)": -76.2, "ωB97M-V in C-PCM": -103.7}, "energy_without_thermal_terms_by_ωB97M-V_kJ_per_mol": -151.0, "centre": "Ta6", "centre's_charge": 2.02, "centre's_neighbours": [{"atoms": "Ta6–O5", "group": "OH₂(Ta), which leaves", "length_ang": 2.413, "bond_order": 0.22, "charge": -0.69, "hydrogen_bonds_accepted": 0}, {"atoms": "Ta6–O7", "group": "OH", "length_ang": 1.913, "bond_order": 0.98, "charge": -0.77, "hydrogen_bonds_accepted": 0, "angle_from_the_leaving_atom": 83}, {"atoms": "Ta6–O8", "group": "OH", "length_ang": 1.994, "bond_order": 0.74, "charge": -0.83, "hydrogen_bonds_accepted": 1, "angle_from_the_leaving_atom": 80}, {"atoms": "Ta6–O9", "group": "OH", "length_ang": 1.912, "bond_order": 0.98, "charge": -0.76, "hydrogen_bonds_accepted": 0, "angle_from_the_leaving_atom": 175}, {"atoms": "Ta6–O10", "group": "O(P)", "length_ang": 1.978, "bond_order": 0.73, "charge": -0.91, "hydrogen_bonds_accepted": 0, "angle_from_the_leaving_atom": 78}, {"atoms": "Ta6–O18", "group": "OH", "length_ang": 1.989, "bond_order": 0.74, "charge": -0.81, "hydrogen_bonds_accepted": 1, "angle_from_the_leaving_atom": 89}]}, {"point": "saddle 7", "what": "Between the two ends of its descents, Ta6–O5 breaks.", "unstable_mode_per_cm": "28i", "that_mode_mostly_changes": ["O5–Ta6"], "free_energy_at_25_C_kJ_per_mol": {"ωB97M-V": -64.3, "PBE0-D3(BJ)": -47.3, "r²SCAN-D4": -61.4, "LC-ωPBE-D3(BJ)": -70.0, "ωB97M-V in C-PCM": -97.9}, "energy_without_thermal_terms_by_ωB97M-V_kJ_per_mol": -141.0, "centre": "Ta6", "centre's_charge": 1.96, "centre's_neighbours": [{"atoms": "Ta6–O5", "group": "OH₂(Ta), which leaves", "length_ang": 3.337, "bond_order": 0, "charge": -0.72, "hydrogen_bonds_accepted": 0}, {"atoms": "Ta6–O7", "group": "O", "length_ang": 1.751, "bond_order": 1.78, "charge": -0.76, "hydrogen_bonds_accepted": 0, "angle_from_the_leaving_atom": 176}, {"atoms": "Ta6–O8", "group": "OH", "length_ang": 1.998, "bond_order": 0.72, "charge": -0.83, "hydrogen_bonds_accepted": 1, "angle_from_the_leaving_atom": 80}, {"atoms": "Ta6–O9", "group": "OH", "length_ang": 1.96, "bond_order": 0.81, "charge": -0.8, "hydrogen_bonds_accepted": 1, "angle_from_the_leaving_atom": 75}, {"atoms": "Ta6–O10", "group": "O(P)", "length_ang": 2.075, "bond_order": 0.53, "charge": -0.96, "hydrogen_bonds_accepted": 0, "angle_from_the_leaving_atom": 70}, {"atoms": "Ta6–O18", "group": "OH", "length_ang": 2.071, "bond_order": 0.56, "charge": -0.82, "hydrogen_bonds_accepted": 2, "angle_from_the_leaving_atom": 76}]}, "the products' complex"], "barrier_at_25_C_kJ_per_mol": {"ωB97M-V": 63.9, "PBE0-D3(BJ)": 57.3, "r²SCAN-D4": 61.9, "LC-ωPBE-D3(BJ)": 62.4, "ωB97M-V in C-PCM": 74.0}}, "net_reaction": {"about": "That bond's reaction with the neutral reagent, between separate molecules in the continuum with no explicit water, each at 1 mol/L but for water, which is pure. Against eight measured equilibria, ωB97M-V's net reactions are 28 kJ/mol (109%) too favourable for the four in which HF replaces a borate's OH, and 6 (47%) off on average for the rest.", "smiles": "O=P(O)(O)O + [O]=[Ta]([OH])([OH])[O][Ta](=[O])([OH])[OH] >> O=P(O)(O)[O][Ta](=[O])([OH])[OH] + [O]=[Ta]([OH])([OH])[OH]", "free_energy_at_25_C_kJ_per_mol": {"ωB97M-V": 1.4, "PBE0-D3(BJ)": 2.4, "r²SCAN-D4": 3.5, "LC-ωPBE-D3(BJ)": 0.1, "CCSD(T)": 5.4, "ωB97M-V in C-PCM": 9.5}, "energy_without_thermal_terms_by_ωB97M-V_kJ_per_mol": 3.3}, "other_saddles_or_held_points": {"about": "These are the structures' own B3LYP-D4 energies, with no thermal terms, above the reactants' complex. None is on the paths above.", "list": [{"between": ["intermediate 1", "an intermediate with the bond whole, and a new group other than water on the metal"], "is_a_saddle": true, "energy_kJ_per_mol": 38.2, "changing_bonds_ang": ["O–H 1.19", "O–H 1.23"]}, {"between": ["the products' complex", "intermediate 4"], "is_a_saddle": true, "energy_kJ_per_mol": 62.6, "changing_bonds_ang": ["O–Ta 3.05"]}, {"between": ["the products' complex", "an intermediate with the bond whole, and a new group other than water on the metal"], "is_a_saddle": true, "energy_kJ_per_mol": 63.1, "changing_bonds_ang": ["O–Ta 3.37"]}, {"between": ["intermediate 3", "an intermediate with the bond whole, and a new group other than water on the metal"], "is_a_saddle": true, "energy_kJ_per_mol": 67.4, "changing_bonds_ang": ["O–H 1.27", "O–H 1.17"]}]}, "starts_in_the_search": 9362, "doubts": ["Some of these results are doubtful; see the notes after them."], "series": ["MO(OH)₂–OMO(OH)₂, in which what changes is the element M", "TaO(OH)₂–OTaO(OH)₂ with each etchant"], "structures_ang": {"the separate cluster": ["O -0.142 1.440 -2.378", "Ta -0.532 1.682 -0.681", "O -2.404 2.093 -0.513", "O 0.510 3.146 0.005", "O -0.118 0.062 0.274", "Ta 0.558 -1.716 0.570", "O 1.246 -2.305 -0.937", "O -0.866 -2.887 1.118", "O 1.922 -1.690 1.924", "H -3.028 2.115 -1.255", "H 1.171 3.635 -0.509", "H -1.169 -3.655 0.610", "H 2.852 -1.922 1.772"], "the reactants' complex": ["O 0.126 -3.582 -0.456", "Ta 0.582 -1.855 -1.198", "O 2.358 -1.683 -0.603", "O 0.920 -2.565 -2.971", "O -0.291 -0.883 0.236", "Ta -1.675 -0.002 1.256", "O -2.776 -0.166 -0.432", "O -0.334 0.644 2.600", "O -3.088 1.081 2.000", "O 3.488 0.372 0.487", "P 2.672 1.603 0.755", "O 2.040 1.601 2.206", "O 1.596 1.925 -0.266", "O 3.731 2.804 0.839", "O 0.954 0.172 -2.082", "O -1.400 -1.499 -2.100", "O -2.244 -1.606 2.170", "O -0.970 1.891 0.235", "H 2.823 -0.890 -0.180", "H 3.333 3.679 0.985", "H -0.659 1.192 3.331", "H -3.726 1.782 1.816", "H -0.152 -3.683 0.467", "H -1.384 2.041 -0.630", "H -1.504 -1.298 -3.043", "H 1.237 0.871 -1.409", "H 1.113 1.194 2.305", "H 0.381 -2.615 -3.772", "H -2.044 -0.924 -1.557", "H 0.224 0.558 -2.592", "H -1.762 -2.444 2.093", "H 0.024 1.947 0.082", "H -3.591 0.335 -0.572"], "saddle 1": ["O 0.779 1.577 1.855", "Ta -0.274 0.023 2.132", "O -1.589 0.765 3.324", "O 0.754 -0.827 3.528", "O -1.346 0.186 0.516", "Ta -2.031 -0.316 -1.194", "O -1.973 1.612 -1.774", "O -3.938 -0.359 -1.296", "O -1.255 -0.807 -2.880", "O 0.473 2.392 -2.294", "P 1.548 1.393 -1.696", "O 2.738 1.452 -2.768", "O 2.148 1.918 -0.418", "O 0.955 0.000 -1.632", "O -1.883 -2.183 -0.486", "O -1.230 -1.982 2.012", "O 1.145 -1.003 0.773", "O 3.609 0.047 1.012", "H -2.350 1.301 3.052", "H 1.003 -1.745 3.701", "H -4.445 -1.048 -0.836", "H -0.282 -0.665 -2.860", "H -0.486 2.117 -2.120", "H 2.495 1.123 -3.650", "H 1.290 1.764 1.017", "H -2.310 2.283 -1.159", "H -1.958 -2.975 -1.038", "H -1.501 -2.227 1.069", "H -0.761 -2.741 2.394", "H 1.034 -0.705 -0.181", "H 2.094 -0.779 0.973", "H 3.247 0.776 0.455", "H 4.299 -0.368 0.472"], "intermediate 1": ["O 1.830 1.760 -0.167", "Ta 1.124 1.562 1.961", "O 0.066 3.606 1.400", "O 1.951 -0.007 2.157", "O -0.544 0.966 1.021", "Ta -1.346 -0.014 -0.352", "O -2.933 -0.619 0.556", "O 0.220 0.299 -1.660", "O -2.269 1.409 -1.299", "O 0.800 -3.921 -0.448", "P 1.018 -2.484 -0.116", "O -0.283 -1.689 0.135", "O 1.773 -1.723 -1.282", "O 1.910 -2.369 1.173", "O -1.532 -3.941 -1.898", "O 2.620 2.793 2.267", "O -2.083 -1.365 -2.007", "O 0.253 1.762 3.691", "H -3.677 -1.150 0.239", "H 1.956 -1.427 1.578", "H 0.046 0.561 -2.575", "H -1.876 1.963 -1.989", "H 1.999 2.659 -0.491", "H -1.855 -2.348 -1.979", "H -0.675 -4.035 -1.410", "H 1.269 1.291 -0.852", "H 0.270 1.043 4.340", "H 0.250 4.394 1.937", "H 2.621 3.730 2.028", "H 1.263 -0.891 -1.561", "H -1.894 -1.063 -2.910", "H -0.898 3.572 1.288", "H -1.371 -4.323 -2.775"], "saddle 2": ["O -3.952 -0.277 -1.286", "Ta -2.586 -0.383 0.069", "O -2.352 1.832 0.258", "O -3.815 -0.124 1.536", "O -1.133 -0.015 -1.146", "Ta 0.661 0.626 -1.452", "O 0.610 1.249 -3.090", "O 0.320 2.184 -0.236", "O 2.748 1.093 -0.986", "O 1.373 -1.257 -1.682", "P 1.547 -2.065 -0.332", "O 2.872 -2.760 -0.297", "O 0.344 -3.145 -0.305", "O 1.222 -1.069 0.761", "O 4.594 -0.735 -0.992", "O -2.322 -2.274 0.125", "O -1.072 -0.341 1.681", "O 0.009 1.972 2.515", "H -2.642 2.254 1.083", "H -3.860 0.481 2.289", "H 0.605 3.066 -0.523", "H 3.491 0.395 -1.020", "H 4.959 -0.895 -1.876", "H -0.559 2.704 2.800", "H 0.486 -3.923 -0.871", "H 2.917 1.664 -0.220", "H 4.086 -1.555 -0.764", "H -4.899 -0.167 -1.111", "H -1.436 -2.672 -0.023", "H -0.189 -0.704 1.354", "H -0.833 0.538 2.083", "H 0.227 2.168 1.574", "H -1.422 2.138 0.083"], "intermediate 2": ["O -2.964 -0.398 0.540", "Ta -1.298 -0.370 1.470", "O -1.321 1.807 1.887", "O -1.960 -0.502 3.272", "O -0.313 0.291 0.008", "Ta 1.074 1.287 -0.965", "O -0.140 1.579 -2.414", "O 0.671 2.671 0.398", "O 2.517 2.304 -1.669", "O 1.723 -0.580 -1.736", "P 2.580 -1.084 -0.512", "O 3.970 -1.494 -0.823", "O 1.839 -2.320 0.152", "O 2.399 0.180 0.396", "O -2.427 -0.007 -2.141", "O -0.691 -2.205 1.190", "O 0.725 -0.082 2.503", "O -0.597 -1.995 -2.452", "H -1.342 2.109 2.809", "H -1.813 -0.107 4.142", "H 1.194 3.484 0.454", "H 3.321 2.836 -1.672", "H -1.017 1.121 -2.417", "H 0.247 -1.536 -2.241", "H 0.906 -2.202 0.479", "H -1.845 -0.794 -2.316", "H -3.118 -0.033 -2.820", "H -2.926 -0.258 -0.443", "H -0.780 -2.885 1.876", "H 0.981 -0.762 3.146", "H 1.463 -0.016 1.840", "H -0.484 -2.326 -3.356", "H -0.574 2.287 1.415"], "saddle 3": ["O -2.788 -0.850 0.966", "Ta -1.130 -0.469 1.475", "O -1.362 1.664 1.981", "O -1.381 -0.760 3.397", "O -0.455 0.452 -0.215", "Ta 0.993 1.662 -0.961", "O -0.011 2.221 -2.475", "O 0.400 2.844 0.510", "O 2.496 2.827 -1.316", "O 1.572 -0.011 -2.170", "P 2.518 -0.707 -1.135", "O 3.900 -0.985 -1.594", "O 1.875 -2.051 -0.616", "O 2.368 0.385 0.002", "O -2.905 -2.512 -1.168", "O -0.263 -2.167 0.922", "O 1.058 -0.069 2.247", "O -1.315 -0.717 -2.160", "H -1.335 1.901 2.922", "H -0.727 -0.492 4.059", "H 0.884 3.655 0.727", "H 3.298 2.942 -0.786", "H -3.779 -2.544 -1.587", "H -0.933 -0.150 -1.194", "H 1.037 -2.016 -0.054", "H -0.148 1.794 -3.334", "H -3.021 -1.974 -0.343", "H -1.914 -1.485 -1.871", "H -0.841 -2.839 0.528", "H 1.428 -0.757 2.822", "H 1.694 0.044 1.493", "H -0.511 -1.087 -2.567", "H -0.702 2.253 1.492"], "intermediate 3": ["O 1.022 -1.421 -2.990", "Ta 1.831 -0.158 -1.742", "O 1.560 1.485 -2.724", "O 3.692 -0.344 -2.221", "O -0.190 0.223 -1.028", "Ta -1.691 -0.963 -0.095", "O -3.014 0.039 -1.063", "O -2.914 -1.981 0.935", "O -1.094 -2.328 -1.291", "O -0.133 -1.356 1.339", "P -0.275 -0.023 2.156", "O 0.950 0.826 2.201", "O -0.703 -0.363 3.637", "O -1.502 0.561 1.383", "O -2.859 -1.956 3.662", "O 2.256 1.283 -0.097", "O 1.962 -1.416 -0.302", "O 1.462 3.716 -1.039", "H 1.384 2.388 -2.392", "H 4.173 0.234 -2.832", "H -3.641 -1.576 4.096", "H -0.385 -2.203 -1.961", "H -2.847 0.737 -1.714", "H 0.662 4.098 -0.645", "H -1.510 -0.951 3.704", "H -2.715 -2.812 4.099", "H -0.364 1.173 -0.952", "H 0.638 -1.120 -3.828", "H 2.032 2.222 -0.314", "H 1.314 -1.495 0.438", "H 2.089 4.454 -1.113", "H 1.805 1.085 0.775", "H -2.998 -2.060 1.918"], "saddle 4": ["O -2.740 -1.292 0.610", "Ta -1.087 -1.086 1.470", "O -1.406 1.119 1.351", "O -1.655 -0.871 3.299", "O -0.024 -0.694 -0.142", "Ta 1.872 1.703 -0.859", "O 3.053 2.966 -1.105", "O 0.725 2.392 0.583", "O 0.635 1.832 -2.366", "O 2.771 0.013 -1.736", "P 3.222 -0.740 -0.435", "O 4.637 -1.159 -0.346", "O 2.277 -2.001 -0.251", "O 2.730 0.364 0.584", "O -1.099 -0.229 -2.578", "O -0.588 -2.935 1.656", "O 0.874 -0.446 2.323", "O -3.609 -0.050 -1.521", "H -1.796 1.548 2.129", "H -1.404 -0.290 4.031", "H 0.915 3.237 1.018", "H 0.758 2.490 -3.067", "H -0.872 -0.826 -3.306", "H -0.472 -0.639 -1.025", "H 1.323 -1.692 -0.234", "H -2.765 -0.078 -2.034", "H -0.502 0.556 -2.664", "H -3.150 -0.836 -0.191", "H -0.236 -3.474 0.931", "H 0.876 0.092 3.130", "H 1.591 -0.098 1.722", "H -4.255 -0.536 -2.056", "H -0.599 1.660 1.079"], "the products' complex": ["O -3.550 -0.868 2.834", "Ta -1.649 -0.784 2.508", "O -1.632 0.915 1.673", "O -1.027 -0.239 4.245", "O -2.067 -1.537 0.400", "Ta 0.922 1.742 -1.212", "O 0.443 2.085 -3.074", "O -0.756 2.383 -0.453", "O 1.962 3.344 -1.087", "O 0.342 -0.154 -1.456", "P 0.796 -1.648 -1.628", "O -0.018 -2.188 -2.907", "O 0.271 -2.464 -0.469", "O 2.279 -1.682 -1.897", "O 2.863 0.854 -1.932", "O -1.362 -2.675 2.774", "O 0.433 -0.933 1.768", "O 1.529 1.108 0.595", "H 0.009 1.459 -3.671", "H -0.935 0.692 4.502", "H -1.468 2.726 -1.014", "H 2.908 3.541 -1.131", "H -2.330 -0.836 -0.218", "H 3.172 1.168 -2.797", "H -1.263 -1.974 -0.013", "H 0.284 -1.812 -3.752", "H 2.789 -0.154 -1.988", "H -4.149 -0.122 2.676", "H -0.909 -3.354 2.255", "H 0.532 -1.617 1.056", "H 0.849 -0.102 1.373", "H 2.059 1.697 1.152", "H -1.325 1.427 0.886"], "saddle 5": ["O 1.902 3.556 -0.402", "Ta 1.030 1.928 0.178", "O 2.415 1.251 1.222", "O -0.614 2.700 -1.111", "O 0.010 0.227 -0.003", "Ta -0.986 -0.877 -1.510", "O -2.642 -1.071 0.212", "O 0.275 -0.590 -2.740", "O -2.128 -2.127 -2.481", "O -0.212 -2.454 -0.446", "P 0.074 -2.776 1.048", "O 1.032 -3.889 1.256", "O -1.372 -3.115 1.697", "O 0.424 -1.425 1.716", "O 0.018 2.651 1.653", "O 2.907 -0.861 2.651", "O 1.864 1.191 -1.725", "O -2.093 0.744 -1.884", "H 2.682 0.471 1.804", "H -0.381 3.309 -1.829", "H 1.324 0.496 -2.226", "H -2.870 -2.589 -2.062", "H -2.776 -0.274 0.749", "H 1.956 3.959 -1.281", "H -1.263 2.014 -1.479", "H 2.006 -1.211 2.444", "H -1.684 -4.018 1.516", "H -0.800 3.158 1.539", "H 2.908 -0.693 3.606", "H -2.474 -1.797 0.850", "H 2.212 1.825 -2.372", "H -2.983 0.811 -1.506", "H 0.237 -0.525 0.919"], "intermediate 4": ["O -3.378 0.753 0.269", "Ta -2.028 -0.200 1.266", "O -2.429 -2.002 0.680", "O -3.056 -0.301 2.894", "O -0.792 -0.130 -0.517", "Ta 0.143 1.410 -1.632", "O 1.040 2.598 -2.815", "O -1.030 0.826 -3.066", "O -0.931 2.674 -0.687", "O 1.565 1.438 -0.226", "P 2.380 0.525 0.757", "O 3.759 1.304 1.005", "O 2.643 -0.793 0.054", "O 1.707 0.474 2.103", "O 1.432 -0.305 -2.223", "O -0.284 -1.237 2.115", "O -0.986 1.352 1.816", "O 1.029 -2.937 0.565", "H -1.883 -2.794 0.581", "H -3.624 -1.045 3.147", "H 1.959 -0.657 -1.439", "H -1.070 2.502 0.272", "H 1.313 2.665 -3.740", "H 0.086 -1.988 1.564", "H -0.021 1.329 1.986", "H 1.006 -1.059 -2.662", "H -0.804 -0.987 -0.970", "H -3.202 1.165 -0.591", "H 0.507 -0.631 2.235", "H 4.333 1.358 0.221", "H 0.566 -3.150 -0.260", "H 1.653 -2.205 0.329", "H -1.605 0.047 -3.030"], "saddle 6": ["O -2.477 0.922 0.393", "Ta -1.873 -0.790 1.338", "O -2.910 -1.741 -0.017", "O -3.226 -0.813 2.700", "O -0.262 -0.871 -0.488", "Ta 0.491 0.644 -1.985", "O 1.157 -0.902 -2.901", "O -1.286 0.620 -2.707", "O 1.176 1.960 -3.192", "O 2.007 0.828 -0.724", "P 2.483 1.210 0.732", "O 3.679 2.256 0.521", "O 2.980 -0.026 1.428", "O 1.373 1.991 1.401", "O -0.404 2.006 -0.585", "O -0.937 -2.470 1.859", "O -0.539 0.278 2.144", "O 1.494 -2.046 0.688", "H -3.062 -1.527 -0.948", "H -3.084 -0.437 3.583", "H -1.294 1.659 -0.197", "H 2.072 2.330 -3.160", "H 1.151 -1.833 -2.632", "H 0.893 -2.352 1.407", "H 0.178 0.934 1.944", "H 0.188 2.191 0.197", "H -0.677 -1.565 -1.028", "H -3.192 0.841 -0.255", "H -1.258 -3.325 1.535", "H 4.506 1.856 0.201", "H 0.672 -1.443 0.034", "H 2.104 -1.335 1.066", "H -2.124 0.948 -2.351"], "intermediate 5": ["O -3.187 -0.230 1.810", "Ta -1.263 -0.270 2.090", "O -1.063 1.627 2.017", "O -1.187 -0.644 3.958", "O -1.121 0.166 -0.290", "Ta 0.407 1.622 -1.460", "O -1.029 1.704 -2.721", "O -0.550 2.948 -0.319", "O 1.566 2.703 -2.530", "O 1.060 -0.175 -1.966", "P 0.892 -1.746 -1.936", "O 0.707 -2.164 -3.475", "O -0.440 -2.056 -1.280", "O 2.117 -2.389 -1.363", "O 2.257 -2.434 1.321", "O -1.119 -2.062 1.408", "O 0.884 -0.263 1.843", "O 1.609 1.562 0.124", "H -1.970 1.901 -2.819", "H -1.189 0.028 4.658", "H -1.379 3.307 -0.669", "H 2.469 2.918 -2.248", "H -2.012 0.462 -0.547", "H 2.221 -2.476 0.327", "H -0.984 -0.753 -0.737", "H 1.534 -2.172 -3.986", "H 1.806 -3.236 1.627", "H -3.673 0.608 1.831", "H -0.792 -2.327 0.521", "H 1.377 -1.126 1.663", "H 1.239 0.424 1.204", "H 1.675 2.337 0.703", "H -0.862 2.208 1.240"], "saddle 7": ["O -2.626 -0.349 2.817", "Ta -0.720 -0.324 2.513", "O -0.616 1.534 2.105", "O -0.119 -0.283 4.344", "O -1.028 -0.422 0.345", "Ta 0.739 1.577 -1.659", "O 1.759 2.527 -2.719", "O -1.060 1.729 -2.515", "O 0.160 2.739 -0.192", "O 0.714 -0.357 -2.409", "P 1.009 -1.796 -1.950", "O 2.409 -1.746 -1.216", "O 1.239 -2.710 -3.225", "O -0.074 -2.419 -1.138", "O -2.966 0.908 -0.814", "O -0.469 -2.231 2.291", "O 1.420 -0.288 1.874", "O 2.155 0.716 -0.417", "H 1.954 -2.424 -3.821", "H 0.112 0.513 4.848", "H -1.182 1.429 -3.428", "H 0.385 3.682 -0.158", "H -1.807 0.047 -0.082", "H -3.618 0.344 -1.256", "H -0.782 -1.224 -0.190", "H 2.541 -0.820 -0.834", "H -2.373 1.248 -1.536", "H -3.126 -1.168 2.958", "H -0.172 -2.734 1.518", "H 1.678 0.142 0.997", "H 1.871 -1.147 1.897", "H 2.924 1.280 -0.238", "H -0.332 2.024 1.292"]}, "notes_on_the_results": {"doubts": ["For saddle 7: the surface is so flat that the vibrations don't confirm it as a saddle."]}, "run_times": ["search by a learned potential (OrbMol-v2) plus a model of solvation (33 atoms): 813 s on 32 vCPUs (AMD EPYC).", "convergence of saddles, with the descents to their ends, by B3LYP-D4 in C-PCM water, in PySCF, 16 runs (33 atoms): 811 to 4,050 s each on 16 vCPUs (AMD EPYC, Intel Xeon).", "relaxation of the lowest candidates by B3LYP-D4 in C-PCM water, in PySCF, 14 runs (33 atoms): 93 to 1,914 s each on 16 vCPUs (AMD EPYC, Intel Xeon).", "search by a learned potential (OrbMol-v2) plus a model of solvation, 6 runs (13 to 33 atoms): 122 to 3,499 s each on 16 vCPUs (AMD EPYC, Intel Xeon).", "vibrations by B3LYP-D4 in C-PCM water, in PySCF, 34 runs (33 atoms): 869 to 1,950 s each on 32 vCPUs (AMD EPYC, Intel Xeon).", "def2-TZVPD single points in PySCF, in four functionals in SMD water, and in ωB97M-V also in C-PCM and a vacuum, 24 runs (33 atoms): 861 to 2,130 s each on 16 vCPUs (AMD EPYC, Intel Xeon).", "relaxation of the lowest candidates by B3LYP-D4 in C-PCM water, in PySCF, 4 runs (13 to 20 atoms): 146 to 449 s each on 8 vCPUs (AMD EPYC).", "vibrations by B3LYP-D4 in C-PCM water, in PySCF, 4 runs (13 to 20 atoms): 232 to 352 s each on 16 vCPUs (AMD EPYC, Intel Xeon).", "def2-TZVPD single points in PySCF, in four functionals in SMD water, and in ωB97M-V also in C-PCM and a vacuum, 6 runs (8 to 20 atoms): 122 to 464 s each on 4 vCPUs (AMD EPYC, Intel Xeon).", "search by a learned potential (OrbMol-v2) plus a model of solvation, 2 runs (8 atoms): 161 to 170 s each on 4 vCPUs (AMD EPYC).", "relaxation of the lowest candidates by B3LYP-D4 in C-PCM water, in PySCF, 2 runs (8 atoms): 63 to 66 s each on 4 vCPUs (AMD EPYC).", "vibrations by B3LYP-D4 in C-PCM water, in PySCF, 2 runs (8 atoms): 79 to 147 s each on 4 vCPUs (AMD EPYC)."]}